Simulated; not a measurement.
{"formula": "Sm3Rh2", "space_group": "R-3", "property": "orbital make-up of the electronic states", "method": {"name": "r²SCAN, with Löwdin's projections of the states", "program": "our DFT code", "known_error": "In our tests on 61 crystals, our DFT code and VASP agreed within 0.05 eV on a centre and 1 point on a share nine times in ten, but another choice of orbitals often changes a share by 10 to 60% of itself, and typically moves a centre by 0.1 eV, or by 0.3 for an early metal's d and 0.7 for a metal's p."}, "notes": ["Our DFT code projects the states on free atoms' orbitals, made orthogonal by Löwdin's method, and our own script averages over energy, so counts and shares are approximate.", "A shell's centre is the mean energy of the middle 80% of its filled states, over all its element's atoms, and its marks are the means around their 10% and 90% points. Its count includes its share of the bonds, so a formally empty shell has one too.", "Energies are from the Fermi level, and states are counted down to −12 eV, or −17 for Sm 5d. A shell may have gaps between its marks, so its centre is a mean and needn't be a level. Weight in a distant band can pull a mark far out, and the centre too.", "Densities of states are of both spins, and are converged to about 5%, except beside narrow peaks and in dips. Those at the Fermi level are averaged over about 0.1 eV, so beside a steep edge they take in its tail.", "The rest of the states lies in shells that aren't named, such as most elements' outer s, or in no orbital, as between the atoms. Most metals' empty p shells aren't projected on, so their neighbours' counts and shares take in part of that weight.", "The d shell of Sm is wide enough to take in part of the neighbours' states, so its weight in the filled states and at the Fermi level can be too high.", "The remaining notes are on the crystal's structure and ground state.", "Sm is calculated as trivalent, with its 4f electrons held in the core, so their moment and levels are left out. Its PAW file is pslibrary's, regenerated with an added f projector that was set by agreement with VASP."], "values": {"filled_shells": {"Sm 5d": {"electrons_per_atom": 2.0, "centre_eV": -2.17, "lower_mark_eV": -3.4, "upper_mark_eV": -0.4}, "Rh 4d": {"electrons_per_atom": 8.4, "centre_eV": -2.46, "lower_mark_eV": -3.4, "upper_mark_eV": -1.5}}, "states_at_the_fermi_level_per_eV_per_atom": 0.6, "mean_states_per_eV_per_atom_in_ranges_from_the_fermi_level": {"−1.5 to 0 eV": 0.59, "−0.3 to 0 eV": 0.51, "0 to 0.3 eV": 0.85, "0 to 1.5 eV": 1.02}, "shares_at_the_fermi_level_percent": {"Sm 5d": 67, "Rh 4d": 17, "the rest": 17}, "states_at_the_fermi_level_per_eV_per_atom_of_its_element": {"Sm 5d": 0.67, "Rh 4d": 0.25}}, "structure": {"cell": {"a": 8.74, "c": 16.604}, "sites": [["Sm", "3a", 0, 0, 0], ["Sm", "6c", 0, 0, 0.2031], ["Sm", "18f", 0.0153, 0.2611, 0.5939], ["Rh", "18f", 0.0201, 0.6149, 0.5694]], "relaxed_in": "r²SCAN", "starting_structure": "a measured one from the Crystallography Open Database"}, "ground_state": {"method": "r²SCAN", "program": "our DFT code", "energy_above_hull_meV_per_atom": 5, "magnetic_order_without_4f_moments": "none"}, "notes_on_the_results": {"notes": ["Within 1.5 eV of the Fermi level the density of states, per eV and atom and averaged over about 0.1 eV, is highest (1.51) at +1.35 eV. Within 1.5 eV of the Fermi level it is lowest (0.45) at −0.25 eV."]}, "run_times": {"this_property": ["Our DFT code, r²SCAN single point with density of states (15 atoms, 5×5×5 k-mesh, 10×10×10 k-mesh for the density of states): 60 s on 16 vCPUs (AMD EPYC)."]}}